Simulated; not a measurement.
{"formula": "MnFe14Si", "space_group": "Cmmm", "property": "electric field gradients and quadrupole couplings", "method": {"name": "r²SCAN", "program": "dft", "known_error": "In our tests on 74 crystals, none a known magnet or with a U, 83 quadrupole couplings lay typically 10% from the measured ones, but small ones can be far off, and in four salts with nearly degenerate d orbitals Fe's Mössbauer splittings were mostly 1.6 to 3 times too large."}, "notes": ["The gradients are for atoms at rest. Vzz is the tensor's principal value of largest size. A coupling is the size of eQVzz/h, for the isotope's tabulated quadrupole moment Q (Stone, IAEA, INDC(NDS)-0833, 2021). A site's number counts its element's sites in the structure's order.", "The gradients are those of the magnetic state, whose order, uneven filling of the orbitals or slight distortion can give a site a gradient or an asymmetry that the structure's symmetry forbids. Where it makes a site's atoms differ, the largest is given. An NQR line leaves out the hyperfine field of that order, which would split it.", "The remaining notes are on the crystal's structure and ground state.", "r²SCAN puts the magnetic metals Cr, Fe and Co too low in energy beside many of their compounds, so one that has been made can seem unstable, most of all where that element is among its competing phases.", "r²SCAN can give a metal moments that are too large, or that the real one lacks, and can choose the wrong order."], "values": {"sites": {"Mn": {"Vzz_1e21_V_per_m2": 4.17, "asymmetry": 0.09, "Vzz_axis": "along a", "isotope": "55Mn", "quadrupole_coupling_size_MHz": 33.3, "highest_NQR_line_MHz": 9.96}, "Fe1": {"Vzz_1e21_V_per_m2": null}, "Fe2": {"Vzz_1e21_V_per_m2": -0.72, "asymmetry": 0.74}, "Fe3": {"Vzz_1e21_V_per_m2": 5.77, "asymmetry": 0.22}, "Fe4": {"Vzz_1e21_V_per_m2": 0.75, "asymmetry": 0.68}, "Fe5": {"Vzz_1e21_V_per_m2": 3.07, "asymmetry": 0.12}, "Fe6": {"Vzz_1e21_V_per_m2": 2.76, "asymmetry": 0.14}, "Si": {"Vzz_1e21_V_per_m2": 0.4, "asymmetry": 0.5}}}, "structure": {"cell": {"a": 5.75, "b": 8.072, "c": 8.079}, "sites": [["Mn", "2a", 0, 0, 0], ["Fe", "2c", 0.5, 0, 0.5], ["Fe", "2d", 0, 0, 0.5], ["Fe", "4e", 0.25, 0.25, 0], ["Fe", "4f", 0.25, 0.25, 0.5], ["Fe", "8n", 0, 0.2502, 0.2464], ["Fe", "8o", 0.2511, 0, 0.254], ["Si", "2b", 0.5, 0, 0]], "relaxed_in": "r²SCAN", "starting_structure": "a calculated one from the Alexandria database"}, "ground_state": {"method": "r²SCAN", "program": "dft", "energy_above_hull_meV_per_atom": 37, "magnetic_order": "ferromagnetic"}, "notes_on_the_results": {"notes": ["In 10²¹ V/m², Vzz comes out as −0.1 (asymmetry 0.08) at Fe1. That isn't given as a value, since it changes much with the k-points.", "By Löwdin's projections, Mn's d orbitals hold 5.87 electrons, and dxy + dx²−y² − (dxz + dyz)/2 − dz² is +0.10, with z along the axis of Vzz. These counts move charge from anions to cations, so they compare only between sites with like neighbours, and to about 0.03 electron. A positive imbalance makes Vzz more positive, but uneven p orbitals, which aren't counted, often outweigh it.", "At Fe2, Fe3, Fe4, Fe5, Fe6 and Si, a coarser mesh of k-points may change the gradient by up to a quarter, or by 0.04 × 10²¹ V/m² where it is small."]}, "run_times": {"this_property": ["r²SCAN single point with electric field gradients, 2 runs (16 atoms, spin-polarised): 84 s (500 k-points) and 2.0 min (968 k-points) on 16 vCPUs (AMD EPYC).", "r²SCAN single point (16 atoms, 1,152 k-points, spin-polarised): 2.5 min on 16 vCPUs (AMD EPYC).", "Together these used 95 vCPU-minutes."]}}